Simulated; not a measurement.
{"property": "core-level binding energies and their shifts (XPS)", "surface": "bare Mo(110)", "species": "What this step leaves on the surface.", "step": "Dissociative adsorption, on bare Mo(110): B₂H₆ dissociates at its B–H bond", "equation": "B₂H₆ → H* + B₂H₅*", "notation": "A star marks what is bound to the surface.", "molecules": ["B₂H₆, diborane"], "structure_from": "r²SCAN+rVV10 in our DFT code relaxed it, after a search with a learned potential. In that functional the step's energy is -2.07 eV, where a negative one is downhill. That doesn't show that the step occurs, and the product may have lower forms.", "series": ["Core levels after a step on several surfaces: B₂H₆ dissociates at its B–H bond, changing the surface"], "slab": "The slab was cut from the bulk crystal, with 4 atomic layers. The lowest 2 are held at the bulk's places. Here its cell has 64 Mo, 2 B and 6 H in all, on 1.12 nm², which makes 0.89 of the added species per nm².", "definition": "A binding energy is the energy that takes one electron out of that atom's core shell, with the other electrons relaxed and the nuclei held, as in the main line of an X-ray photoelectron spectrum (XPS). It counts from the Fermi level. For a shift from a gas, the clean face's work function is added. A shift is this line less the other, so that a positive one is a higher binding energy. Its initial-state part is the change in the depth of the shell's Kohn–Sham level without a hole, and its final-state part is the rest, which is negative where the hole is better screened. Satellites, multiplets and vibrations are left out.", "method": "Plane-wave PAW DFT in VASP 6.6.1, in r²SCAN, RPBE and PBEsol, all on that one structure, with a cutoff of 450 eV, real-space projectors, Gaussian smearing of 0.15 eV, a Γ-centred 3×3 mesh, and the Coulomb kernel cut off across the vacuum. The PAW files are Mo_sv, B and H. Each energy is the difference of two self-consistent total energies, with and without the hole (ΔSCF). The hole is spherical and has no spin, and the rest of the core is frozen. The runs have no spin. The electron goes to the Fermi level. Our own classical correction, for a charge and its mirror image with the calculated dipole, takes out the repulsion of the hole's periodic images. Charges are Bader's, from critic2, and count the hole's own. They're only a rough guide to a shift, since a hole makes its atom's basin swell, and the border between two atoms of one element moves easily. So a species' gain of Bader electrons overstates what the hole draws from the slab, most of all where its atom is bonded to the surface. A bond here is a distance within about 0.4 Å of the sum of two covalent radii.", "scale": "The calculation gives only differences, so each functional is made to match one measured line of each element, which no shift depends on: B 1s at 199.98 eV in BCl3 gas (as given by Beach, 1985); Mo 3d5/2 at 227.9 eV from the Fermi level in molybdenum (as given by the X-Ray Data Booklet).", "known_errors": "Our lab check was on faces of metals, clean and with atoms or small molecules. r²SCAN missed 19 measured shifts of the substrate's own top atoms by 0.07 eV on average, or 20% of their mean size (RPBE by 0.06 eV and PBEsol by 0.06 eV), and by 0.1 at most, and had the right sign in 15 of the 15 of 0.2 eV or more. It missed 34 binding energies by 0.20 eV on average, or 0.05% (RPBE by 0.26 eV and PBEsol by 0.27 eV), and by 0.7 at most. In a change of those from one species or surface to another it missed by 0.29 eV, or 23% of the changes' mean size. That met our own marks. It had no case like this one, with such a species on this sort of substrate, so these values' errors may be larger. On the molecules by which we chose the PAW files, r²SCAN's shifts differed on average from those of all-electron PySCF, whose whole core relaxes, by 0.10 eV for B (3%; 5 molecules; 0.12 eV in the final-state part alone) and 0.17 eV for Mo (3%; 4 molecules; 0.04 eV in the final-state part alone). In tests on Al, Cu or Ru, a line moved by 0.02 eV on average and 0.07 at most with the holes twice as far apart, at the same coverage (6 holes, in PBEsol); by 0.01 eV on average and 0.02 at most with a finer k-mesh (6 holes, in PBEsol); by 0.04 eV on average and 0.14 at most with a cutoff of 600 eV and exact projectors (6 holes, in r²SCAN). At the top of a tall species the holes' distance moved one by 0.11 eV. No thicker slab of a metal was tested. No shift of a surface species from a free molecule was checked against measurements, and such a one also has the error of the face's vacuum level. The lines are for this coverage, and include the field of the species in the other cells. In three PBEsol tests outside metals, a quarter of the coverage moved a line by 0.14 to 0.37 eV, or 14 to 27% of the species' change to the vacuum level. A line also depends on its structure: bonds 0.02 Å shorter moved one molecule's Hf 4f by 0.22 eV.", "substrate": {"about": "Its own lines are of a hole in a supercell of 64 atoms of the bulk crystal, at the slab's calculated lattice. The scales' crystals have lattices of their own, so even a pure metal's line can differ a little from the one that sets its scale.", "binding_energy_eV": {"Mo 3d5/2": {"r²SCAN": 227.9, "RPBE": 227.9, "PBEsol": 227.9}}, "clean_face's_work_function_eV": {"r²SCAN": 4.63, "RPBE": 4.45, "PBEsol": 4.74}, "work_function_with_the_species_in_r²SCAN_eV": 4.67}, "lines": [{"line": "B 1s", "atom": "B1", "which_is": "B in B2H5, bonded to 3 H and B, and to 3 Mo of the surface", "atoms_like_it_with_itself": 1, "bond_lengths_ang": {"H": [1.28, 1.35, 1.35], "B": [1.78], "surface Mo": [2.29, 2.35, 2.59]}, "height_over_the_clean_face's_outermost_heavy_atom_ang": 1.8, "binding_energy_eV": {"r²SCAN": 189.47, "RPBE": 189.84, "PBEsol": 189.76}, "shifts": [{"from": "free B2H6's B bonded to 4 H and B", "eV": {"r²SCAN": -2.7, "RPBE": -2.81, "PBEsol": -2.51}, "initial-state_part_in_r²SCAN_eV": 1.22, "final-state_part_in_r²SCAN_eV": -3.92}], "in_r²SCAN": {"bader_charge_without_and_with_the_hole_e": [0.77, -0.62], "species'_gain_of_bader_electrons_with_the_hole": 1.02, "correction_for_the_hole's_images_already_included_eV": 0.0}}, {"line": "B 1s", "atom": "B2", "which_is": "B in B2H5, bonded to 4 H and B", "atoms_like_it_with_itself": 1, "bond_lengths_ang": {"H": [1.19, 1.19, 1.31, 1.32], "B": [1.78]}, "height_over_the_clean_face's_outermost_heavy_atom_ang": 3.4, "binding_energy_eV": {"r²SCAN": 188.56, "RPBE": 188.9, "PBEsol": 188.72}, "shifts": [{"from": "free B2H6's B bonded to 4 H and B", "eV": {"r²SCAN": -3.6, "RPBE": -3.75, "PBEsol": -3.55}, "initial-state_part_in_r²SCAN_eV": -0.12, "final-state_part_in_r²SCAN_eV": -3.48}], "in_r²SCAN": {"bader_charge_without_and_with_the_hole_e": [1.77, -0.26], "species'_gain_of_bader_electrons_with_the_hole": 0.81, "correction_for_the_hole's_images_already_included_eV": -0.03}}, {"line": "Mo 3d5/2", "atom": "Mo3", "which_is": "surface Mo bonded to H and 10 Mo, and to B of the species", "atoms_like_it_with_itself": 2, "bond_lengths_ang": {"H": [1.92], "Mo": "2.69 to 3.16", "species B": [2.29]}, "height_over_the_clean_face's_outermost_heavy_atom_ang": 0.1, "binding_energy_eV": {"r²SCAN": 227.75, "RPBE": 227.73, "PBEsol": 227.73}, "shifts": [{"from": "the substrate's own line", "eV": {"r²SCAN": -0.15, "RPBE": -0.16, "PBEsol": -0.17}, "initial-state_part_in_r²SCAN_eV": -0.06, "final-state_part_in_r²SCAN_eV": -0.09}], "in_r²SCAN": {"bader_charge_without_and_with_the_hole_e": [0.18, -0.28], "range_of_the_like_atoms'_initial-state_shifts_from_this_one_eV": [0.0, 0.07], "correction_for_the_hole's_images_already_included_eV": 0.0}}, {"line": "Mo 3d5/2", "atom": "Mo4", "which_is": "surface Mo bonded to H and 10 Mo", "atoms_like_it_with_itself": 2, "bond_lengths_ang": {"H": [2.0], "Mo": "2.66 to 3.14"}, "height_over_the_clean_face's_outermost_heavy_atom_ang": 0.0, "binding_energy_eV": {"r²SCAN": 227.74, "RPBE": 227.71, "PBEsol": 227.71}, "shifts": [{"from": "the substrate's own line", "eV": {"r²SCAN": -0.16, "RPBE": -0.18, "PBEsol": -0.19}, "initial-state_part_in_r²SCAN_eV": -0.03, "final-state_part_in_r²SCAN_eV": -0.13}], "in_r²SCAN": {"bader_charge_without_and_with_the_hole_e": [0.08, -0.35], "correction_for_the_hole's_images_already_included_eV": 0.0}}, {"line": "Mo 3d5/2", "atom": "Mo5", "which_is": "surface Mo bonded to 10 Mo, and to B of the species", "atoms_like_it_with_itself": 1, "bond_lengths_ang": {"Mo": "2.67 to 3.16", "species B": [2.35]}, "height_over_the_clean_face's_outermost_heavy_atom_ang": 0.0, "binding_energy_eV": {"r²SCAN": 227.67, "RPBE": 227.65, "PBEsol": 227.65}, "shifts": [{"from": "the substrate's own line", "eV": {"r²SCAN": -0.23, "RPBE": -0.24, "PBEsol": -0.25}, "initial-state_part_in_r²SCAN_eV": -0.16, "final-state_part_in_r²SCAN_eV": -0.07}], "in_r²SCAN": {"bader_charge_without_and_with_the_hole_e": [0.13, -0.34], "correction_for_the_hole's_images_already_included_eV": 0.0}}], "agreement_of_the_functionals": {"shifts_whose_sign_they_agree_on": 5, "shifts_whose_sign_they_disagree_on": 0, "their_mean_span": "0.12 eV, or 8% of the shifts' mean size"}, "clean_face's_top_atoms'_binding_energies_in_r²SCAN_eV": ["Mo bonded to 10 Mo, 0.0 Å deep: 227.71", "Mo bonded to 14 Mo, 2.1 Å deep: 228.03"], "structure": {"about": "In Å, with z along the outward normal. The atoms with lines are numbered, and the rest of the species and the slab's nearest atoms follow.", "cell_ang": [[10.891, 0.0, 0.0], [-3.63, 10.268, 0.0], [0.0, 0.0, 21.0]], "atoms": ["B1 0.00 0.00 0.00", "B2 -0.58 -0.37 1.65", "Mo3 1.33 0.69 -1.74", "Mo4 -3.18 5.84 -1.77", "Mo5 -1.39 0.69 -1.76", "H -0.75 0.69 0.88", "H 1.19 0.42 0.16", "H 0.19 -0.18 2.53", "H -0.06 -1.14 0.72", "H -1.68 -0.79 1.81", "H -2.81 7.47 -0.68", "Mo -0.48 -1.85 -1.74", "Mo -2.29 7.12 -3.92", "Mo -2.30 -0.58 -3.93", "Mo -4.10 4.55 -3.93", "Mo 0.43 -0.58 -3.93", "Mo -0.46 1.99 -3.93", "Mo -4.11 0.71 -1.80", "Mo -2.28 3.27 -1.80", "Mo -0.45 5.82 -1.80", "Mo 4.06 0.69 -1.80", "Mo 2.27 2.00 -3.95", "Mo 0.42 3.28 -1.80", "Mo -5.92 5.85 -1.80", "Mo 2.29 -1.91 -1.78", "Mo -1.38 4.55 -3.94", "Mo -5.01 7.12 -3.93", "Mo -3.20 1.99 -3.93", "Mo 3.16 -0.57 -3.93", "Mo -3.20 -1.85 -1.80", "Mo -5.00 3.29 -1.80", "Mo 3.16 3.26 -1.80"]}, "run_times": ["the ground state of a slab in VASP, in PBEsol and then RPBE and then r²SCAN (72 atoms): 2,544 s on 16 vCPUs (AMD EPYC).", "a core hole of a slab in VASP, in PBEsol and then RPBE and then r²SCAN, 5 runs (72 atoms): 2,213 to 6,682 s each on 16 vCPUs (AMD EPYC, Intel Xeon)."]}